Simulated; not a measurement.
{"series": "Core levels of the products of the adsorption of oxidants on bare C54-TiSi₂(001)", "what_changes": "the oxidant", "about": "These values are gathered from the members' own records, and the series may have further members that aren't given here. A pair of members is compared in the methods that have both. The methods disagree on it if two put it in opposite orders, each by more than any stated margin, and it's otherwise too close to tell if one is within that margin. Signs are counted likewise. A percentage is null where the mean size is within the margin. Agreement between methods doesn't show that they're right.", "quantities": [{"quantity": "O 1s binding energy from the Fermi level, in eV", "methods_and_checks": ["Plane-wave PAW DFT in VASP 6.6.1, as the difference of total energies with and without a core hole, corrected on a surface for the hole's periodic images. Each functional takes the same structure, which r²SCAN+rVV10 in our DFT code relaxed, mostly from a learned potential's proposal. Each element's binding energies are tied to one measured line, so the functionals' agreement on their size shows little, and it's their changes between members that test them. The runs have a frozen core, and on our test molecules r²SCAN's 2p shifts of Al, Si, P and S were on average 6 to 7% larger than all-electron PySCF's, by up to 0.6 eV, and some metals' were off by as large a share or more. A small shift whose initial- and final-state parts nearly cancel can be off by a larger one. A member with unlike atoms of an element gives the sort that its note names. Unless the quantity names an element, that atom can be of another element from one member to the next, as the one that binds comes first. Outside metals each face has its own zero, its vacuum level, so a change of binding energy between faces includes that of their potentials, and spectra wouldn't show it as it stands. Members can differ in their site and coverage, and their own records have the known errors."], "members": [{"member": "H2O2", "note": "1s of O in OH, bonded to H, and to Si and Ti of the surface; its sort is unchecked against measurements", "r²SCAN": 532.31, "RPBE": 532.2, "PBEsol": 532.32}, {"member": "O2", "note": "1s of O, bonded to 2 Si and Ti of the surface; its sort is unchecked against measurements", "r²SCAN": 531.43, "RPBE": 531.34, "PBEsol": 531.54}, {"member": "O3", "note": "1s of O, bonded to 2 Si and Ti of the surface; its sort is unchecked against measurements", "r²SCAN": 531.66, "RPBE": 531.56, "PBEsol": 531.75}, {"member": "N2O", "note": "1s of O, bonded to Si and Ti of the surface; its sort is unchecked against measurements", "r²SCAN": 529.87, "RPBE": 529.86, "PBEsol": 530.05}], "agreement": {"margin": 0.1, "all methods": {"on_each_member's_sign": {"agree": 4, "disagree": 0}, "on_each_pair's_order": {"agree": 6, "disagree": 0}}, "RPBE against r²SCAN": {"on_each_member's_sign": {"agree": 4, "disagree": 0}, "on_each_pair's_order": {"agree": 6, "disagree": 0}, "mean_difference": -0.0775, "mean_absolute_difference_as_percent_of_the_mean_size": 0.0, "mean_absolute_difference_in_changes_between_members_as_percent_of_their_mean_size": 4.1}, "PBEsol against r²SCAN": {"on_each_member's_sign": {"agree": 4, "disagree": 0}, "on_each_pair's_order": {"agree": 6, "disagree": 0}, "mean_difference": 0.0975, "mean_absolute_difference_as_percent_of_the_mean_size": 0.0, "mean_absolute_difference_in_changes_between_members_as_percent_of_their_mean_size": 7.0}}}, {"quantity": "shift of the named atom's line from the free molecule's, in eV", "methods_and_checks": ["Plane-wave PAW DFT in VASP 6.6.1, as the difference of total energies with and without a core hole, corrected on a surface for the hole's periodic images. Each functional takes the same structure, which r²SCAN+rVV10 in our DFT code relaxed, mostly from a learned potential's proposal. Each element's binding energies are tied to one measured line, so the functionals' agreement on their size shows little, and it's their changes between members that test them. The runs have a frozen core, and on our test molecules r²SCAN's 2p shifts of Al, Si, P and S were on average 6 to 7% larger than all-electron PySCF's, by up to 0.6 eV, and some metals' were off by as large a share or more. A small shift whose initial- and final-state parts nearly cancel can be off by a larger one. A member with unlike atoms of an element gives the sort that its note names. Unless the quantity names an element, that atom can be of another element from one member to the next, as the one that binds comes first. Outside metals each face has its own zero, its vacuum level, so a change of binding energy between faces includes that of their potentials, and spectra wouldn't show it as it stands. Members can differ in their site and coverage, and their own records have the known errors."], "members": [{"member": "H2O2", "note": "1s of O in OH, bonded to H, and to Si and Ti of the surface; counted from free H2O2's O bonded to H and O; its sort is unchecked against measurements", "r²SCAN": -4.8, "RPBE": -4.98, "PBEsol": -4.81}, {"member": "O3", "note": "1s of O, bonded to 2 Si and Ti of the surface; counted from free O3's O bonded to O; its sort is unchecked against measurements", "r²SCAN": -6.33, "RPBE": -6.36, "PBEsol": -6.18}, {"member": "N2O", "note": "1s of O, bonded to Si and Ti of the surface; counted from free N2O's O bonded to N; its sort is unchecked against measurements", "r²SCAN": -8.17, "RPBE": -8.12, "PBEsol": -7.93}], "agreement": {"margin": 0.1, "all methods": {"on_each_member's_sign": {"agree": 3, "disagree": 0}, "on_each_pair's_order": {"agree": 3, "disagree": 0}}, "RPBE against r²SCAN": {"on_each_member's_sign": {"agree": 3, "disagree": 0}, "on_each_pair's_order": {"agree": 3, "disagree": 0}, "mean_difference": -0.0533, "mean_absolute_difference_as_percent_of_the_mean_size": 1.3, "mean_absolute_difference_in_changes_between_members_as_percent_of_their_mean_size": 6.8}, "PBEsol against r²SCAN": {"on_each_member's_sign": {"agree": 3, "disagree": 0}, "on_each_pair's_order": {"agree": 3, "disagree": 0}, "mean_difference": 0.127, "mean_absolute_difference_as_percent_of_the_mean_size": 2.1, "mean_absolute_difference_in_changes_between_members_as_percent_of_their_mean_size": 7.4}}}, {"quantity": "shift from the substrate's own line, of a surface atom that the species has changed, in eV", "methods_and_checks": ["Plane-wave PAW DFT in VASP 6.6.1, as the difference of total energies with and without a core hole, corrected on a surface for the hole's periodic images. Each functional takes the same structure, which r²SCAN+rVV10 in our DFT code relaxed, mostly from a learned potential's proposal. Each element's binding energies are tied to one measured line, so the functionals' agreement on their size shows little, and it's their changes between members that test them. The runs have a frozen core, and on our test molecules r²SCAN's 2p shifts of Al, Si, P and S were on average 6 to 7% larger than all-electron PySCF's, by up to 0.6 eV, and some metals' were off by as large a share or more. A small shift whose initial- and final-state parts nearly cancel can be off by a larger one. A member with unlike atoms of an element gives the sort that its note names. Unless the quantity names an element, that atom can be of another element from one member to the next, as the one that binds comes first. Outside metals each face has its own zero, its vacuum level, so a change of binding energy between faces includes that of their potentials, and spectra wouldn't show it as it stands. Members can differ in their site and coverage, and their own records have the known errors."], "members": [{"member": "H2O2", "note": "2p3/2 of surface Ti bonded to 7 Si, and to O of the species; its sort is unchecked against measurements", "r²SCAN": 0.7, "RPBE": 0.66, "PBEsol": 0.67}, {"member": "O2", "note": "2p3/2 of surface Si bonded to Si and Ti, and to 2 O of the species; its sort is unchecked against measurements", "r²SCAN": 1.44, "RPBE": 1.35, "PBEsol": 1.35}, {"member": "O3", "note": "2p3/2 of surface Si bonded to Si, and to 3 O of the species; its sort is unchecked against measurements", "r²SCAN": 2.13, "RPBE": 1.96, "PBEsol": 1.92}, {"member": "N2O", "note": "2p3/2 of surface Ti bonded to 6 Si, and to O of the species; its sort is unchecked against measurements", "r²SCAN": 0.78, "RPBE": 0.73, "PBEsol": 0.73}], "agreement": {"margin": 0.1, "all methods": {"on_each_member's_sign": {"agree": 4, "disagree": 0}, "on_each_pair's_order": {"agree": 5, "disagree": 0, "too_close_to_tell": 1}}, "RPBE against r²SCAN": {"on_each_member's_sign": {"agree": 4, "disagree": 0}, "on_each_pair's_order": {"agree": 5, "disagree": 0, "too_close_to_tell": 1}, "mean_difference": -0.0875, "mean_absolute_difference_as_percent_of_the_mean_size": 6.9, "mean_absolute_difference_in_changes_between_members_as_percent_of_their_mean_size": 8.7}, "PBEsol against r²SCAN": {"on_each_member's_sign": {"agree": 4, "disagree": 0}, "on_each_pair's_order": {"agree": 5, "disagree": 0, "too_close_to_tell": 1}, "mean_difference": -0.095, "mean_absolute_difference_as_percent_of_the_mean_size": 7.5, "mean_absolute_difference_in_changes_between_members_as_percent_of_their_mean_size": 11.7}}}]}